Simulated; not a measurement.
{"formula": "Y4Mg3Ag10", "space_group": "Cmce", "property": "orbital make-up of the electronic states", "method": {"name": "r²SCAN, with Löwdin's projections of the states", "program": "our DFT code", "known_error": "In our tests on 61 crystals, our DFT code and VASP agreed within 0.05 eV on a centre and 1 point on a share nine times in ten, but another choice of orbitals often changes a share by 10 to 60% of itself, and typically moves a centre by 0.1 eV, or by 0.3 for an early metal's d and 0.7 for a metal's p."}, "notes": ["Our DFT code projects the states on free atoms' orbitals, made orthogonal by Löwdin's method, and our own script averages over energy, so counts and shares are approximate.", "A shell's centre is the mean energy of the middle 80% of its filled states, over all its element's atoms, and its marks are the means around their 10% and 90% points. Its count includes its share of the bonds, so a formally empty shell has one too.", "Energies are from the Fermi level, and states are counted down to −12 eV, or −17 for Y 4d. A shell may have gaps between its marks, so its centre is a mean and needn't be a level. Weight in a distant band can pull a mark far out, and the centre too.", "Densities of states are of both spins, and are converged to about 5%, except beside narrow peaks and in dips. Those at the Fermi level are averaged over about 0.1 eV, so beside a steep edge they take in its tail.", "The d shell of Y is wide enough to take in part of the neighbours' states, so its weight in the filled states and at the Fermi level can be too high."], "caution": "Some of these results are doubtful; see the notes after them.", "values": {"filled_shells": {"Y 4d": {"electrons_per_atom": 2.3, "centre_eV": -2.12, "lower_mark_eV": -5.7, "upper_mark_eV": -0.2}, "Ag 4d": {"electrons_per_atom": 9.8, "centre_eV": -5.23, "lower_mark_eV": -6.0, "upper_mark_eV": -4.3}}, "states_at_the_fermi_level_per_eV_per_atom": 0.53, "mean_states_per_eV_per_atom_in_ranges_from_the_fermi_level": {"−1.5 to 0 eV": 0.4, "−0.3 to 0 eV": 0.53, "0 to 0.3 eV": 0.51, "0 to 1.5 eV": 0.49}, "shares_at_the_fermi_level_percent": {"Y 4d": 53, "Ag 4d": 4, "the rest": 42}, "states_at_the_fermi_level_per_eV_per_atom_of_its_element": {"Y 4d": 1.19, "Ag 4d": 0.039}}, "structure": {"cell": {"a": 13.736, "b": 10.05, "c": 10.159}, "sites": [["Y", "8d", 0.3006, 0, 0], ["Y", "8f", 0, 0.1963, 0.2976], ["Mg", "4a", 0, 0, 0], ["Mg", "8e", 0.25, 0.2312, 0.25], ["Ag", "8f", 0, 0.0974, 0.5964], ["Ag", "16g", 0.1396, 0.2063, 0.0204], ["Ag", "16g", 0.1404, 0.0289, 0.794]], "relaxed_in": "r²SCAN", "starting_structure": "a calculated one from the Materials Cloud three-dimensional crystals database, as copied in the data set Massive Atomic Diversity"}, "ground_state": {"method": "r²SCAN", "program": "our DFT code", "energy_above_hull_meV_per_atom": 0, "magnetic_order": "none"}, "notes_on_the_results": {"notes": ["Within 1.5 eV of the Fermi level the density of states, per eV and atom and averaged over about 0.1 eV, is highest (0.60) at +0.45 eV. Within 1.5 eV of the Fermi level it is lowest (0.29) at −1.35 eV.", "The rest of the states lies in shells that aren't named, such as most elements' outer s, or in no orbital, as between the atoms. At the Fermi level it is so large that the named shells are a poor description. Most metals' empty p shells aren't projected on, so their neighbours' counts and shares take in part of that weight."]}, "run_times": {"this_property": ["Our DFT code, r²SCAN single point with density of states (34 atoms, 100 k-points, 448-point k-mesh for the density of states): 3.1 min on 16 vCPUs (AMD EPYC)."]}}